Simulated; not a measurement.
{"formula": "Sc4ZrN4", "space_group": "I4/m", "property": "band gap", "method": {"name": "HSE06, without phonons or spin–orbit coupling", "program": "dft", "known_error": "In our tests HSE06 closed several narrow gaps, of up to 0.3 eV, and an optical one of 0.75 eV. A zero can also be false where the real crystal has a lower symmetry."}, "notes": ["The calculation keeps the crystal's symmetry, so it could miss a gap that needs orbitals or charges to order, or atoms to pair."], "structure": {"cell": {"a": 7.193, "c": 4.499}, "sites": [["Sc", "8h", 0.1865, 0.3908, 0], ["Zr", "2a", 0, 0, 0], ["N", "8h", 0.0983, 0.7033, 0]], "relaxed_in": "r²SCAN", "starting_structure": "a calculated one from the Alexandria database"}, "values": {"band_gap_eV": 0.0}, "ground_state": {"method": "r²SCAN", "program": "dft", "energy_above_hull_meV_per_atom": 52, "band_gap_eV": 0.0, "magnetic_order": "none"}, "run_times": {"this_property": ["HSE06 single point with band energies (9 atoms, 192 k-points, bands at 4 k-points): 67 s on 16 vCPUs (AMD EPYC)."]}}